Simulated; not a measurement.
{"formula": "Gd2O2(CO3)", "space_group": "Ama2", "property": "relaxed structure and formation energy", "method": {"name": "r²SCAN", "program": "dft", "known_error": "On oxides and halides in our tests, it missed measured formation enthalpies by 0.07 eV per atom and volumes by 1% on average. Its competing phases and elements may have used any of our builds. Put on one zero, their energies agreed within 0.13 meV per atom in nine of ten, but about one magnetic run in fifty ended in another state."}, "notes": ["A learned potential took the relaxation's first steps, and DFT finished it. No distortion of lower symmetry was looked for, except any that an order of spins or orbitals brings, so the crystal may be unstable against one.", "The hull is built from a list of measured and predicted phases of these elements, in the same method. Most of those were relaxed by a learned potential and then loosely by DFT, which in a few left the potential's cell as it was.", "A label such as O1 counts that element's sites, in the structure's order.", "The gap in r²SCAN is typically 20 to 30% too narrow, by our tests.", "r²SCAN can choose the wrong magnetic order, or give one to a crystal that really has none."], "structure": {"cell": {"a": 15.332, "b": 6.688, "c": 3.951}, "sites": [["Gd", "8c", 0.0938, 0.1674, 0], ["C", "4b", 0.25, 0.0359, 0.3878], ["O", "4b", 0.25, 0.1254, 0.1043], ["O", "8c", 0.0573, 0.3318, 0.5024], ["O", "8c", 0.1757, 0.4932, 0.0225]], "relaxed_in": "r²SCAN", "before_relaxation": {"source": "a guess, made by putting other elements into another crystal's structure, and relaxing or resizing it with learned potentials", "space_group": "Ama2", "cell": {"a": 15.331, "b": 6.685, "c": 3.951}, "sites": [["Gd", "8c", 0.0937, 0.1673, 0], ["C", "4b", 0.25, 0.0352, 0.3929], ["O", "4b", 0.25, 0.125, 0.1083], ["O", "8c", 0.057, 0.3313, 0.5029], ["O", "8c", 0.1754, 0.4922, 0.0278]]}}, "values": {"formation_energy_eV_per_atom": -2.988, "energy_above_hull_meV_per_atom": 0, "cohesive_energy_eV_per_atom": 6.72, "band_gap_eV": 4.53, "gap_is_direct": false, "least_direct_gap_eV": 4.55, "density_g_per_cm3": 6.66, "volume_Å3_per_atom": 12.66, "magnetic_order": "antiferromagnetic", "kind_of_order_is_decided_in_this_method": true, "net_moment_μB_per_formula_unit": 0.0, "dimensions_of_bonding": 3, "is_polar": true, "nearest_neighbours_Å": {"C–O": 1.27, "Gd–O": 2.31}, "neighbours": {"Gd": "8 O at 2.31 to 2.68 Å [GdO₈ cube]", "C": "3 O (1 at 1.27 and 2 at 1.29 Å)", "O1": "1 C at 1.27 Å and 2 Gd at 2.45 Å", "O2": "4 Gd (1 at 2.31, 2 at 2.32 and 1 at 2.34 Å)", "O3": "1 C at 1.29 Å and 3 Gd (1 at 2.52, 1 at 2.55 and 1 at 2.68 Å)"}, "shortest_distances_of_other_pairs_Å": {"Gd–C": 2.98, "Gd–Gd": 3.65}, "lowest_mixture_of_other_formulas": [{"formula": "Gd2(CO3)3", "space_group": "I2_13", "share_of_atoms": 0.583, "formation_energy_eV_per_atom": -2.402, "structure_is_by_analogy": true}, {"formula": "Gd2O3", "space_group": "Ia-3", "share_of_atoms": 0.417, "formation_energy_eV_per_atom": -3.722, "structure_is_from": "the Materials Project"}], "energy_above_that_mixture_meV_per_atom": -36}, "notes_on_the_results": {"notes": ["Through its 8 O, Gd shares edges with 9 Gd and 1 C, and corners with 1 Gd and 2 C. Through its 3 O, C shares edges with 2 Gd, and corners with 4 Gd.", "The formation energy is relative to ferromagnetic hcp Gd, graphite and O₂ molecules.", "Another structure of this formula, one built by analogy with a form of Dy₂CO₅, in space group Cmcm, lies 2 meV per atom below the crystal, which counts as a tie, and has nearly the same volume.", "The relaxed crystal is itself among the listed phases, one built by analogy with a form of Dy₂CO₅.", "The band gap is indirect, from a point near k = (0, 0.23, 0.58) to a point near k = (0, 0, 0.64). At their nearest, the two edges' k-points lie 0.24 Å⁻¹ apart. The least direct gap lies at a point near k = (0.02, 0, 0.62). Here k is in the reciprocal axes of the conventional cell."]}, "run_times": {"relaxation_and_ground_state": ["The learned potential PET-OMat, first guess at the structure, which DFT may not use (16 atoms): 12 s on 4 vCPUs (Intel Xeon).", "r²SCAN single point, 11 runs (spin-polarised): from 15 s (16 atoms, 32 k-points, light settings) to 31 s (16 atoms, 48 k-points, light settings) on 4 vCPUs (Intel Xeon), summing to 4.2 min.", "r²SCAN single point, 5 runs (spin-polarised): from 11 s to 55 s (both of those: 32 atoms, 24 k-points, light settings) on 16 vCPUs, summing to 2.6 min.", "r²SCAN relaxation (16 atoms, 48 k-points, spin-polarised, 6 steps): 21 s on 16 vCPUs (Intel Xeon).", "r²SCAN single point with band energies, 3 runs (16 atoms, 200 k-points, spin-polarised): from 32 s (bands at 80 k-points) to 59 s (bands at 25 k-points) on 16 vCPUs (Intel Xeon), summing to 2.2 min.", "Together these used 1.7 vCPU-hours."]}}